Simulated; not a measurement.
{"formula": "Sr2MgIn", "space_group": "P4/mmm", "property": "electric field gradients and quadrupole couplings", "method": {"name": "r²SCAN", "program": "dft", "known_error": "In our tests on 74 crystals, 83 quadrupole couplings of various elements lay typically 10% from the measured ones, and within 25% four times in five, though small ones can be far off."}, "notes": ["The gradients are for atoms at rest. Vzz is the tensor's principal value of largest size. A coupling is the size of eQVzz/h, for the isotope's tabulated quadrupole moment Q (Stone, IAEA, INDC(NDS)-0833, 2021).", "Spin–orbit coupling is left out, which can move the gradients at and beside In. In our tests it moved some heavy elements' by next to nothing, and Bi's in Bi₂Se₃ by over half."], "caution": "Some of these results are doubtful; see the notes after them.", "structure": {"cell": {"a": 5.828, "c": 4.064}, "sites": [["Sr", "2e", 0, 0.5, 0.5], ["Mg", "1a", 0, 0, 0], ["In", "1c", 0.5, 0.5, 0]], "relaxed_in": "r²SCAN", "starting_structure": "a calculated one from the Alexandria database"}, "values": {"sites": {"Sr": {"Vzz_1e21_V_per_m2": -2.33, "asymmetry": 0.5, "isotope": "87Sr", "quadrupole_coupling_size_MHz": 17.2, "highest_NQR_line_MHz": 2.81}, "Mg": {"Vzz_1e21_V_per_m2": -0.73, "asymmetry": 0.0, "isotope": "25Mg", "quadrupole_coupling_size_MHz": 3.49, "highest_NQR_line_MHz": 1.05}, "In": {"Vzz_1e21_V_per_m2": 7.78, "asymmetry": 0.0, "Vzz_axis": "along c", "isotope": "115In", "quadrupole_coupling_size_MHz": 145, "highest_NQR_line_MHz": 24.2}}}, "ground_state": {"method": "r²SCAN", "program": "dft", "energy_above_hull_meV_per_atom": 39, "magnetic_order": "none"}, "notes_on_the_results": {"notes": ["By Löwdin's projections, In's p orbital along the axis of Vzz holds 0.67 electrons, and the two across it 0.91 each on average. These counts move charge from anions to cations, so they compare only between sites with like neighbours, and to about 0.03 electron. In our tests such counts followed large changes of a gradient, but not always those of about 10%.", "At Sr and Mg, a coarser mesh of k-points may change the gradient by up to a quarter, or by 0.04 × 10²¹ V/m² where it is small.", "The remaining notes are on the crystal's structure and ground state.", "The crystal's relaxation began in space group Pmm2 with 4 atoms in the primitive cell, and ended within 0.03 Å of the higher symmetry of space group P4/mmm.", "The crystal lies 39 meV per atom above another structure of this formula, one built by analogy with a form of Ba₂MgIn, in space group Cmcm."]}, "run_times": {"this_property": ["r²SCAN single point with electric field gradients, 2 runs (4 atoms): 6 s (2,800 k-points) and 19 s (7,280 k-points) on 16 vCPUs (AMD EPYC).", "r²SCAN single point (4 atoms, 1,536 k-points): 31 s on 4 vCPUs (Intel Xeon).", "Together these used 8.7 vCPU-minutes."]}}